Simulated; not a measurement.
{"formula": "MnGe", "space_group": "P2_13", "property": "dilute substitutional solute", "of": {"solute": "Se"}, "method": {"name": "r²SCAN supercell, relaxed in a fixed cell and corrected for its strain", "program": "dft", "known_error": "In pure non-magnetic metals, plain r²SCAN missed 22 measured heats of solution by 0.13 eV on average and up to 0.5, 32 changes of volume by 0.6 Å³ and up to 3.8, with transition metals' the worst, and 18 bindings with a vacancy by 0.07 eV and up to 0.2, and all three heats at saturation were 0.3 to 0.7 eV too high; no compound was checked; no magnet was checked in this functional."}, "notes": ["One atom of Se took the place of one of Ge or Mn in an antiferromagnetic supercell of 64 atoms that repeats every 9.7 Å, and the atoms were relaxed in the fixed cell. Each of four unlike sites was calculated.", "The remaining notes are on the crystal's structure and ground state.", "A real form can lie above another if it is made at high pressure or temperature. DFT can also misrank two forms, as r²SCAN puts rutile above anatase, and hcp Co above bcc.", "A non-collinear magnetic order, of which none was calculated, may be lower.", "r²SCAN can give a metal moments that are too large, or that the real one lacks, and can choose the wrong order.", "r²SCAN's large moments on Mn made several metals' volumes over 5% too large in our tests."], "caution": "The crystal's structure or ground state is in some doubt; see the notes after the results.", "structure": {"cell": {"a": 4.855}, "sites": [["Mn", "4a", 0.3619, 0.3619, 0.3619], ["Ge", "4a", 0.6558, 0.6558, 0.6558]], "relaxed_in": "r²SCAN", "starting_structure": "a calculated one from the Materials Project"}, "values": {"replaces": "Ge", "heat_of_solution_from_its_element_eV": 0.1, "chemical_potential_of_the_replaced_atom_for_that_heat_from_its_element_eV": 0.0, "heat_of_solution_at_saturation_eV": 1.68, "change_of_volume_Å3_per_solute_atom": 9.2}, "ground_state": {"method": "r²SCAN", "program": "dft", "energy_above_hull_meV_per_atom": 88, "magnetic_order": "antiferromagnetic"}, "notes_on_the_results": {"notes": ["Its heat of solution on Ge is 0.10 eV, counted from trigonal Se (space group P3_121). By these energies the host lies above a mixture of other phases, and so can't grow in equilibrium. The conditions that those would set stand in for its growth, with a chemical potential, counted from the element at 0 K, of 0.00 eV for Ge. The heat would be 0.12 eV on Ge, 1.88 eV on Mn and 1.97 eV on Mn. At saturation the heat on Ge is 1.68 eV, with chemical potentials, counted from the elements at 0 K, of −1.57 eV for Se and 0.00 eV for Ge, in equilibrium with elemental Ge, solid Mn₅Ge₃ from the Materials Project and solid MnSe from the Materials Project. The higher the heat at saturation, the less dissolves. The host lies 88 meV per atom above its competing phases of other formulas, and is taken as level with them for the chemical potentials, which is a convention: setting them by the host and some of those phases could move a heat by many times that much.", "With the Se on Ge, relaxing moves the nearest atoms: 7 Mn by under 0.01 Å on average. The Se ends 0.04 Å off the site, and as nearest neighbours has 7 Mn at 2.50 to 2.75 Å. By the cell's stress and the host's bulk modulus, each atom of Se would swell the crystal by 9.2 Å³, or 64% of a mean atom's volume. For the fixed cell's strain, 0.01 eV has been taken off its energy there. For a large misfit, larger cells changed the heats by up to 0.2 eV in our three tests, and may change them by more. The Se itself has next to no moment. The cell has a net moment of 0.63 μB.", "On Ge the Se would change the volume by +9.0 Å³, and has 7 Mn at 2.49 to 2.75 Å and 5 Ge at 3.05 to 3.13 Å. On Mn it would change the volume by +23.9 Å³, ends 0.65 Å off the site, and has 3 Mn at 2.58 to 2.89 Å and 7 Ge at 2.58 to 3.03 Å. On Mn it would change the volume by +26.9 Å³, ends 0.70 Å off the site, and has 2 Mn at 2.45 to 2.54 Å and 5 Ge at 2.60 to 2.82 Å.", "No site between the atoms was calculated. Each cell was relaxed again after the Se had been pushed 0.3 Å off its place, so that no symmetry could hold it. That gained no more than 0.02 eV. A lower form may still have been missed. Zero-point motion and the entropy of vibrations are left out.", "The remaining notes are on the crystal's structure and ground state.", "Another structure of this formula, one built by analogy with a form of NiGe, in space group P6_3/mmc, lies 57 meV per atom below the crystal.", "In its magnetic order, a distortion strains the crystal by up to 1.0% and shifts atoms by up to 0.04 Å, which is averaged out in the structure that is given."]}, "run_times": {"this_property": ["Choice of a supercell: 2 s on 16 vCPUs (Intel Xeon).", "r²SCAN single point (16 atoms, 576 k-points, spin-polarised): 50 s on 16 vCPUs (AMD EPYC).", "r²SCAN single point, 6 runs (spin-polarised): from 41 s (16 atoms, 576 k-points) to 10 min (64 atoms, 144 k-points) on 16 vCPUs, summing to 38 min.", "r²SCAN relaxation in a fixed cell, 12 runs (64 atoms, 16 k-points, spin-polarised): from 2.1 min (4 steps) to 6.5 min (11 steps) on 16 vCPUs (AMD EPYC), summing to 36 min.", "Together these used 20 vCPU-hours.", "Its runs, timed or not, include those on the perfect crystal, but not any shared ones behind its elements' energies and its competing phases."]}}